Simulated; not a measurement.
{"formula": "Cu3Au4Al2", "space_group": "C2/m", "property": "optical response and colour of a metal", "method": {"name": "r²SCAN", "program": "dft", "known_error": "In our tests on 21 metals, its reflectance near 633 nm missed the measured one by 4 percentage points in the median, but by 19 to 28 in copper, TiN and AuAl₂, and in an earlier test by 38 in VN."}, "notes": ["The spectrum is that of independent particles, without local fields or spin–orbit coupling. The free electrons' damping isn't calculated, but taken as 0.1 eV. The transitions between bands are smeared by 0.1 eV, and their lifetimes, which would smooth peaks and dips, are left out.", "A reflectance is a flat surface's at normal incidence, and the colour is that of its mirror reflection in daylight. They and ε are means over polarisations. The film is free-standing and has that mean ε, and the sunlight is AM1.5G. The sphere is far smaller than the wavelength, and a value for a range is a mean over photon energy.", "r²SCAN puts the filled d bands of Cu and Au too high, so any transitions from them begin too low, in a true metal by some tenths of an eV.", "The lowest plasmon is taken as the first energy at which ε₁ rises through zero with an ε₂ under 2, or under 5 if that zero is sharp."], "values": {"unscreened_plasma_energy_of_free_electrons_eV": 8.3, "least_unscreened_plasma_energy_over_polarisations_eV": 8.01, "polarisation_of_plasmon_and_onset": "none, as they are those of the mean ε", "lowest_plasmon_eV": null, "interband_onset_eV": null, "reflectance_percent": {"450 nm": 53, "550 nm": 64, "633 nm": 72, "650 nm": 75}, "permittivity_at_633_nm": {"ε1": -11, "ε2": 8.5}, "interband_ε2": {"0.5 eV": 55, "0.75 eV": 21, "1 eV": 11, "1.25 eV": 6.2, "1.5 eV": 4.6, "2 eV": 7.8, "3 eV": 8.3, "5 eV": 5.7}, "plasmonic_quality_−ε1/ε2_at_633_nm": 1.3, "colour_CIELAB": {"L*": 84, "a*": 2, "b*": 10, "C*": 11}, "sunlight_absorbed_by_an_opaque_piece_percent": 22, "daylight_through_a_10_nm_film_percent": 39, "width_of_hyperbolic_range_eV": 0.0, "absorption_of_a_small_sphere_in_water_um2_per_um3": {"400 to 700 nm": 26, "700 to 1350 nm": 1.8}, "mean_interband_ε2_from_800_to_2500_nm": 15}, "structure": {"cell": {"a": 8.222, "b": 4.044, "c": 8.159, "beta": 101.45}, "sites": [["Cu", "2a", 0, 0, 0], ["Cu", "4i", 0.3376, 0, 0.454], ["Au", "4i", 0.0157, 0, 0.3325], ["Au", "4i", 0.3362, 0, 0.1129], ["Al", "4i", 0.3234, 0, 0.771]], "relaxed_in": "r²SCAN", "starting_structure": "a calculated one from the Alexandria database"}, "ground_state": {"method": "r²SCAN", "program": "dft", "energy_above_hull_meV_per_atom": 16, "magnetic_order": "none"}, "notes_on_the_results": {"notes": ["The free electrons' plasma energy is 8.30 eV (8.7 at 6° from a, 8.2 along b and 8.0 nearly perpendicular to the ab plane). The mean ε₁ first rises through zero at 8.78 eV, but with an ε₂ of 3.2 that is too damped to count as a plasmon. With such a loss a zero counts only if its width is under a fifth of its energy, and this one's width is more than that energy. The mean ε has no plasmon up to 22 eV.", "Up to 8 eV, the mean ε₂ of the transitions between bands has a local peak of 8.4 at 2.6 eV. It is already over 1 at 0.3 eV, the lowest energy that is looked at, so no onset is given.", "At 633 nm, depending on the polarisation, the reflectance runs from 70 to 74%, a contrast of 4 points.", "The absorption of a small sphere of it in water has no strong, clear peak between 0.5 and 5 eV, but rises to 82 μm² per μm³ by 5 eV. The sphere's plasmon needs ε₁ near −3.5 and a small ε₂.", "From 6.35 eV to 6.46 eV, ε₁ is negative for one polarisation and positive for another, and that is the widest of several such stretches. But to count as hyperbolic it has to be larger in size than ε₂ in both, and no such range is 0.05 eV wide. Within that stretch it comes nearest at 6.40 eV, where ε is −0.54 + 4.3i at 31° from a and 0.02 + 4.6i along b."]}, "run_times": {"this_property": ["r²SCAN single point with independent-particle optics (9 atoms, 540 k-points, 270-point k-mesh for the optics, 114 bands, k·p interpolation between the k-points): 49 s on 16 vCPUs (AMD EPYC)."]}}